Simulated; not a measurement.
{"formula": "Ti2Co2Ag", "space_group": "P4/mbm", "property": "magnetic ordering temperature, exchange couplings and magnons", "method": {"name": "r²SCAN linear response, with a classical Monte Carlo", "program": "The DFT code and UppASD 6.0.2"}, "notes": ["The spins are turned slightly, with all the electrons free to relax, and the energy is mapped on E = −Σ J e·e over pairs of unit vectors, so a positive J favours parallel spins.", "The Curie–Weiss temperature is much rougher than an ordering temperature, and can have the wrong sign where couplings compete.", "A coupling's neighbours are the number of such pairs that an atom of its first site has, on average.", "The remaining notes are on the crystal's structure and ground state.", "r²SCAN puts the magnetic metals Cr, Fe and Co too low in energy beside many of their compounds, so one that has been made can seem unstable, most of all where that element is among its competing phases."], "caution": "Some of these results are doubtful; see the notes after them.", "values": {"neel_temperature_K": 180, "mean_field_temperature_K": 204, "curie_weiss_temperature_K": 84, "model_keeps_the_order": true, "magnon_bandwidth_meV": 250, "fastest_magnon_speed_km_per_s": 59, "slowest_magnon_speed_km_per_s": 47, "mean_spins_by_hirshfeld_partitioning_μB": {"Co": 0.61}, "chief_couplings": [{"pair": "Co–Co", "distance_Å": 2.64, "neighbours": 1, "spins": "parallel", "J_meV": 7.62}, {"pair": "Co–Co", "distance_Å": 2.88, "neighbours": 2, "spins": "parallel", "J_meV": 4.97}, {"pair": "Co–Co", "distance_Å": 3.83, "neighbours": 4, "spins": "opposed", "J_meV": 0.29}, {"pair": "Co–Co", "distance_Å": 3.9, "neighbours": 2, "spins": "parallel", "J_meV": -1.38}, {"pair": "Co–Co", "distance_Å": 4.79, "neighbours": 8, "spins": "opposed", "J_meV": -1.2}, {"pair": "Co–Co", "distance_Å": 5.41, "neighbours": 2, "spins": "parallel", "J_meV": 1.99}, {"pair": "Co–Co", "distance_Å": 5.75, "neighbours": 2, "spins": "parallel", "J_meV": 5.07}, {"pair": "Co–Co", "distance_Å": 6.13, "neighbours": 4, "spins": "parallel", "J_meV": -0.91}]}, "structure": {"cell": {"a": 6.944, "c": 2.876}, "sites": [["Ti", "4g", 0.1593, 0.6593, 0], ["Co", "4h", 0.3658, 0.8658, 0.5], ["Ag", "2b", 0, 0, 0.5]], "relaxed_in": "r²SCAN", "starting_structure": "a calculated one from the Alexandria database"}, "ground_state": {"method": "r²SCAN", "program": "dft", "energy_above_hull_meV_per_atom": 194, "magnetic_order": "antiferromagnetic"}, "notes_on_the_results": {"notes": ["In this calculation it is a metal. The moment on Ti (0.10 μB) counts as induced, and not as a spin. Induced moments are by Hirshfeld's partitioning. The spins of Co are given the atoms' own moments, by Hirshfeld's partitioning, since the DFT code's figure for the moment that turns with each is much smaller, or of the other sign. The magnons depend on that choice, and are rough.", "All of one atom's couplings add up to: Co +52.7 meV. In such a sum each counts as positive where it favours this order. The model fades them out between 12 and 24 Å, and each sum is of the faded ones, though the chief couplings are given whole. Couplings that aren't listed change these sums markedly. In the model, parallel spins lie 15 meV per spin above this order, with the structure held.", "In the model this order is stable against every small turn, so no spiral, canting or other order lies lower.", "Moments this small change their size as they turn, which the model leaves out, so the temperatures may be wrong by a factor of two or more.", "The magnons are from linear spin-wave theory without anisotropy. The higher magnons would be broadened by the electrons' spin flips. The model holds these small moments at a fixed size, so its magnons may be far off.", "The response is on a k-mesh of 833 points, with a smearing of 0.1 eV.", "A metal's distant couplings converge slowly. In our test on 142 metals of up to 16 atoms, by the force theorem, a k-mesh 1.5 times as fine, with the couplings faded out by 36 Å, changed the mean-field temperature by a median 1%. It changed those stiffnesses and magnon speeds that we would give as values by a median 3%, and one in ten by over 14%, and it reversed the order's stability against small turns in 9 of the metals.", "The remaining notes are on the crystal's structure and ground state.", "DFT often gives a metal weak moments that the real one lacks, so this one's may not be real."]}, "run_times": {"this_property": ["r²SCAN single point (10 atoms, 108 k-points, spin-polarised, light settings): 18 s on 4 vCPUs (Intel Xeon).", "r²SCAN single point with exchange couplings (10 atoms, 833 k-points, spin-polarised): 13 min on 16 vCPUs (Intel Xeon).", "UppASD, classical Heisenberg Monte Carlo temperature scan with the model's ground state and spin waves (4 spins and 3,354 couplings per cell, supercells of some thousands of spins): 5.6 min on 4 vCPUs (Intel Xeon).", "Together these used 3.7 vCPU-hours."]}}